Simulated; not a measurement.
{"step": "CCHCHCHC* → CHCHC* + CHC*", "face": "Mo₃Si(110)", "about": "Part of a network of reactions for the thermal atomic layer deposition of Mo3Si on itself. The slab was cut from the crystal at rev-vdW-DF2's lattice (a = 4.891 Å), and is 6.7 Å thick, with its lowest 44% of atoms held and Si outermost. In rev-vdW-DF2 it had the lowest surface energy of 15 endings of 5 low-index faces that aren't polar, each in its smallest cell, at chemical potentials midway between those of the film's equilibria with its two neighbouring solids. In rev-vdW-DF2's tests of this slab with Cl, CO and an adatom, a finer k-mesh than the energies' moved an energy of adsorption by up to 0.008 eV (0.5%), a wider cell (where the site was the same) by 0.005 eV (0.3%), and more held layers by 0.05 eV (3.1%), where the percentages are of those energies' mean size.", "method": "Plane-wave PAW DFT in our DFT code. rev-vdW-DF2 made the structures and vibrations, from starts that learned potentials proposed, and r²SCAN+rVV10, optB88-vdW and RPBE are single points on those structures. optB88-vdW is close kin to rev-vdW-DF2, so their agreement shows little, and RPBE has no dispersion, so it binds large fragments too weakly. A star marks what is adsorbed. Each fragment is alone in its cell on a clean face, where a film that grows is crowded and rough. Energies are electronic, with no zero-point energy unless they say so. The slab is Mo48Si24, with its lowest 32 atoms held, in a cell of 1.35 nm² by 22.5 Å, with a dipole correction. Its k-mesh is 2×2 shifted for structures and 3×3 shifted for energies, which are extrapolated from a Gaussian smearing of 0.2 eV. Each energy had a search for lower electronic states. rev-vdW-DF2's also tested for a magnet, and the other methods have spin only where it found one. Wavenumbers are with the slab held still, so by the reduced mass the stretch of a bond to one of its atoms is too low, by up to about half where that atom is much the lighter. Reactants and products are each at their lowest found, and apart, from runs that aren't among those timed here. Atoms count as bonded within 1.22 times the sum of their covalent radii plus 0.1 Å, and hollows of different stacking aren't told apart.", "search": "The learned potential PET-MAD began 18 scans and 40 guesses with the bonds half made, and refined the lowest, which it also tried at 24 other places. Another learned potential climbed from 32 copies of the lowest tops. DFT tried 3 of the lowest paths, and a lower one may exist. Moves between sites and conformers are taken to be faster than the step. One calculator jumped between all these structures, which is the likely cause of any warning on its trajectory's energy.", "known_errors": ["Against 15 barriers of small molecules on Ru, Rh, Ir and NiAl, derived from measurements (three are those of functionals that match molecular beams, one of them RPBE), the mean absolute error was 0.41 eV (46% of the mean size) in rev-vdW-DF2, 0.50 (55%) in r²SCAN+rVV10, 0.35 (39%) in optB88-vdW and 0.16 (18%) in RPBE. On average rev-vdW-DF2 put the 7 from the gas 0.56 eV (77%) too low, the 5 splittings on the surface 0.29 eV (31%) too low and the 3 recombinations 0.28 eV (22%) too high. In rev-vdW-DF2, 29 differences between them of over 0.2 eV (0.87 on average) were 58% off, and 86% had the right sign. So rev-vdW-DF2 missed our pass mark (0.2 eV and 25%, with differences under 50% off and 85% right in sign). RPBE met it. Trends between faces are barely tested. No measured case had a halogen, a precursor or a large ligand, or was on Mo or a silicide.", "A random 162 steps were searched again on PET-MAD alone, about three times as hard and from another seed. In rev-vdW-DF2 its top was over 0.1 eV lower (about 14% of a typical barrier) in 24, and that much higher in 11. Only 10 of the lower ones were converged saddles that lead to the products, and those were at most 0.5 eV lower.", "As a test of the program alone, VASP made r²SCAN+rVV10 single points on the same structures for 1099 steps of smaller fragments without spin. Its barriers differed from our DFT code's by a mean 0.004 eV (0.6% of their mean size), and by at most 0.03."], "outcome": "The top is a saddle that was converged on DFT's forces, with a negative curvature along its mode. DFT relaxations from its two sides gave the structures before and after it. Those could stop at 0.05 eV/Å, so either may be a shelf and no true minimum.", "top_above_the_reactants_eV": {"rev-vdW-DF2": 1.21, "r²SCAN+rVV10": 1.17, "optB88-vdW": 1.3, "RPBE": 1.43, "range": "0.26 eV, 20% of their mean size (0.13 eV without RPBE)"}, "reaction_energy_eV": {"rev-vdW-DF2": -0.06, "r²SCAN+rVV10": -0.15, "optB88-vdW": 0.03, "RPBE": 0.22, "range": "0.37 eV, 322% of their mean size (0.18 eV without RPBE)", "signs": "differ, but only by RPBE's"}, "rates": {"about": "By transition-state theory, at kT/h over the highest in free energy of the top and the two sides, with no tunnelling, diffusion or count of equivalent paths. Where two fragments meet, a constant is per site, and is to be multiplied by both coverages. The adsorbate's atoms vibrate harmonically on a rigid slab, with imaginary modes and those under 50 cm⁻¹ raised to that, which understates the entropy of what is loosely bound.", "°C": [200, 300, 400], "forward": {"rev-vdW-DF2_zero_point_change_to_the_top_eV": -0.09, "rev-vdW-DF2_prefactor_over_the_top_at_300_°C_per_s": "2.4e+12", "log10_rate_constant_per_s": {"rev-vdW-DF2": [0.4, 2.5, 4.0], "r²SCAN+rVV10": [0.9, 2.9, 4.4], "optB88-vdW": [-0.5, 1.8, 3.4], "RPBE": [-1.9, 0.6, 2.4], "range": [2.8, 2.3, 2.0], "range_without_RPBE": [1.4, 1.1, 1.0]}}, "backward": {"rev-vdW-DF2_zero_point_change_to_the_top_eV": -0.03, "rev-vdW-DF2_prefactor_over_the_top_at_300_°C_per_s": "9.6e+12", "log10_rate_constant_per_s": {"rev-vdW-DF2": [-0.4, 2.0, 3.7], "r²SCAN+rVV10": [-0.8, 1.6, 3.4], "optB88-vdW": [-0.3, 2.1, 3.7], "RPBE": [0.3, 2.6, 4.2], "range": [1.1, 1.0, 0.8], "range_without_RPBE": [0.5, 0.5, 0.3]}}}, "in_rev-vdW-DF2": {"apart": {"CCHCHCHC*": "C to 2 Mo and 1 Si (×2)", "CHC*": "C to 2 Mo and 1 Si; C to 1 Mo and 1 Si", "CHCHC*": "C to 2 Mo and 1 Si; C to 1 Mo; C to 1 Mo and 1 Si"}, "along_the_path": {"before": {"eV_against_the_top_on_the_structures_mesh": -1.13, "parting_C4–C6_Å": 1.51, "bonded": "C to 2 Mo and 1 Si (×2); C to 1 Mo (×2); C to 1 Si"}, "top": {"eV_against_the_top_on_the_structures_mesh": 0.0, "parting_C4–C6_Å": 2.14, "bonded": "C to 2 Mo and 1 Si (×2); C to 1 Mo; C to 1 Mo and 1 Si (×2)"}, "after": {"eV_against_the_top_on_the_structures_mesh": -0.65, "parting_C4–C6_Å": 4.33, "bonded": "C to 2 Mo and 1 Si (×2); C to 1 Mo; C to 1 Mo and 1 Si (×2)"}}, "at_the_top": {"bonds_to_the_slab_Å": {"C1–Si(s)": [1.82], "C1–Mo(s)": [2.12, 2.3], "C2–Mo(s)": [2.39], "C4–Si(s)": [1.89], "C4–Mo(s)": [2.59], "C6–Si(s)": [2.15], "C6–Mo(s)": [2.35], "C8–Si(s)": [1.87], "C8–Mo(s)": [2.17, 2.31]}, "own_bonds_Å": {"C1–C2": 1.41, "C2–H3": 1.1, "C2–C4": 1.42, "C4–H5": 1.1, "C6–H7": 1.09, "C6–C8": 1.37}, "bader_charge_e": -3.22, "bader_charges_e": {"C1": -1.17, "C2": -0.08, "H3": 0.06, "C4": -0.72, "H5": 0.06, "C6": -0.42, "H7": 0.09, "C8": -1.04}, "work_function_eV": {"clean": 4.7, "with_it": 4.32}, "d_band_centre_of_the_bonded_atoms_when_clean_eV": -0.28, "largest_move_of_a_slab_atom_Å": 0.26, "wavenumbers_cm-1": "322i 223 269 285 335 404 411 433 467 500 530 702 724 784 875 975 1046 1192 1235 1298 1375 3011 3031 3057", "structure_Å": "C1 0.00 0.00 0.92; C2 0.49 0.99 1.79; H3 -0.09 1.39 2.63; C4 1.83 1.43 1.58; H5 2.27 2.16 2.27; C6 3.08 -0.31 1.46; H7 3.63 -0.12 2.38; C8 2.48 -1.42 0.94; Mo(s) 0.96 -1.13 -0.59; Mo(s) 0.24 1.86 -0.42; Si(s) -1.56 -0.34 0.04; Si(s) 2.78 1.21 -0.03; Mo(s) 4.15 -0.88 -0.56; Si(s) 2.68 -3.08 0.09"}}, "run_times": ["a search for a fragment's poses with the learned potential PET-MAD (80 atoms): 521 s on 16 vCPUs (AMD EPYC).", "a search for a step's saddles with the learned potential PET-MAD (80 atoms): 362 s on 16 vCPUs (AMD EPYC).", "rev-vdW-DF2 search for a saddle and its ends in our DFT code, with the learned potential PET-MAD choosing the steps, 2 runs (80 atoms): 492 to 675 s each on 16 vCPUs (AMD EPYC).", "rev-vdW-DF2 relaxation of a slab in our DFT code (72 atoms): 31 s on 16 vCPUs (AMD EPYC).", "rev-vdW-DF2 single point on a slab in our DFT code, with a search for lower electronic states, 3 runs (72 to 80 atoms): 19 to 396 s each on 16 vCPUs (AMD EPYC, Intel Xeon).", "r²SCAN+rVV10 single point on a slab in our DFT code, with a search for lower electronic states, 2 runs (72 to 80 atoms): 95 to 211 s each on 16 vCPUs (AMD EPYC, Intel Xeon).", "optB88-vdW single point on a slab in our DFT code, with a search for lower electronic states, 2 runs (72 to 80 atoms): 30 to 58 s each on 16 vCPUs (AMD EPYC).", "RPBE single point on a slab in our DFT code, with a search for lower electronic states, 2 runs (72 to 80 atoms): 39 to 78 s each on 16 vCPUs (AMD EPYC).", "searches for saddles and their ends with a learned potential, and not DFT (80 atoms): 25 s on one shared H100.", "rev-vdW-DF2 force constants of an adsorbate by finite differences in our DFT code, 2 runs (80 atoms): 350 to 501 s each on 16 vCPUs (AMD EPYC, Intel Xeon)."]}